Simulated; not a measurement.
{"formula": "SrPt2Zn3", "space_group": "P6/mmm", "property": "optical response and colour of a metal", "method": {"name": "r²SCAN", "program": "dft", "known_error": "In our tests on 21 metals, its reflectance near 633 nm missed the measured one by 4 percentage points in the median, but by 19 to 28 in copper, TiN and AuAl₂, and in an earlier test by 38 in VN."}, "notes": ["The spectrum is that of independent particles, without local fields or spin–orbit coupling. The free electrons' damping isn't calculated, but taken as 0.1 eV. The transitions between bands are smeared by 0.1 eV, and their lifetimes, which would smooth peaks and dips, are left out.", "A reflectance is a flat surface's at normal incidence, and the colour is that of its mirror reflection in daylight. They and ε are means over polarisations. The film is free-standing and has that mean ε, and the sunlight is AM1.5G. The sphere is far smaller than the wavelength, and a value for a range is a mean over photon energy.", "The lowest plasmon is taken as the first energy at which ε₁ rises through zero with an ε₂ under 2, or under 5 if that zero is sharp. The strongest peak of energy loss can lie far higher. Over 8 eV ε₁ often grazes zero, so the plasmon can be many eV wide, and another zero could have counted. Its energy hasn't been tested against measurement."], "caution": "The crystal's structure or ground state is in some doubt; see the notes after the results.", "values": {"unscreened_plasma_energy_of_free_electrons_eV": 4.88, "least_unscreened_plasma_energy_over_polarisations_eV": 3.91, "polarisation_of_plasmon_and_onset": "along c", "lowest_plasmon_eV": 11.7, "interband_onset_eV": null, "reflectance_percent": {"450 nm": 47, "550 nm": 63, "633 nm": 70, "650 nm": 71}, "permittivity_at_633_nm": {"ε1": -10, "ε2": 9.8}, "interband_ε2": {"0.5 eV": 108, "0.75 eV": 36, "1 eV": 25, "1.25 eV": 24, "1.5 eV": 16, "2 eV": 9.1, "3 eV": 7.0, "5 eV": 5.5}, "plasmonic_quality_−ε1/ε2_at_633_nm": 1.1, "colour_CIELAB": {"L*": 83, "a*": 2, "b*": 15, "C*": 15}, "sunlight_absorbed_by_an_opaque_piece_percent": 32, "daylight_through_a_10_nm_film_percent": 44, "width_of_hyperbolic_range_eV": 0.0, "absorption_of_a_small_sphere_in_water_um2_per_um3": {"400 to 700 nm": 31, "700 to 1350 nm": 4.5}, "mean_interband_ε2_from_800_to_2500_nm": 34}, "structure": {"cell": {"a": 9.489, "c": 4.247}, "sites": [["Sr", "1a", 0, 0, 0], ["Sr", "2d", "1/3", "2/3", 0.5], ["Pt", "6l", 0.1859, 0.3718, 0], ["Zn", "3f", 0.5, 0, 0], ["Zn", "6k", 0.2878, 0, 0.5]], "relaxed_in": "r²SCAN", "starting_structure": "a guess, made by putting other elements into another crystal's structure, and relaxing or resizing it with learned potentials"}, "ground_state": {"method": "r²SCAN", "program": "dft", "energy_above_hull_meV_per_atom": 0, "magnetic_order": "none"}, "notes_on_the_results": {"notes": ["The free electrons' plasma energy is 4.88 eV (3.9 across c and 6.4 along c). The plasmon is given for light polarised along c, where the crystal conducts best. That polarisation's ε₁ first rises through zero at 3.49 eV, but with an ε₂ of 5.3 that is too damped to count as a plasmon. The lowest zero that is sharp, or has little loss, is the plasmon at 11.70 eV.", "For light polarised along c, the ε₂ of the transitions between bands is already over 1 at 0.3 eV, the lowest energy that is looked at, so no onset is given. A clear window, in which it stays under 1 just above the plasmon, is looked for only where the plasmon lies under 5 eV.", "At 633 nm, by axis, ε is −8.4 + 11i across c and −14 + 6.6i along c. Depending on the polarisation, it reflects 64% across c and 81% along c, a contrast of 18 points by the unrounded values.", "The absorption of a small sphere of it in water has no strong, clear peak between 0.5 and 5 eV, but rises to 68 μm² per μm³ by 5 eV. The sphere's plasmon needs ε₁ near −3.5 and a small ε₂.", "From 6.60 eV to 7.58 eV, ε₁ is negative for one polarisation and positive for another, and that is the widest of several such stretches. But to count as hyperbolic it has to be larger in size than ε₂ in both, and no such range is 0.05 eV wide. Within that stretch it comes nearest at 7.20 eV, where ε is 0.61 + 3.3i across c and −0.50 + 2.8i along c.", "The remaining notes are on the crystal's structure and ground state.", "Learned potentials relaxed some other structures of this formula and put them higher, and DFT didn't calculate them, so one may still be lower."]}, "run_times": {"this_property": ["r²SCAN single point with independent-particle optics (18 atoms, 250 k-points, 267 bands, k·p interpolation between the k-points): 5.8 min on 4 vCPUs (AMD EPYC)."]}}